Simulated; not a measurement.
{"formula": "SrTeO4", "space_group": "I4_1/a", "property": "spin–orbit splittings at the band edges", "method": {"name": "r²SCAN with spin–orbit coupling", "program": "dft", "known_error": "In our tests on 11 semiconductors with no atom heavier than tellurium, r²SCAN's split-off energies were typically 5% under the measured ones (in Carrier and Wei, arXiv:cond-mat/0403409), while its gaps are usually too narrow, and its spin splittings have had only one test against measurement (Sakano et al., arXiv:1205.3005)."}, "notes": ["The bands, and so the gap, were made self-consistent with spin–orbit coupling, with no atom moved.", "The crystal has an inversion, which with time reversal keeps every level twofold, so no band's spins are split.", "The remaining notes are on the crystal's structure and ground state.", "The gap in r²SCAN is typically 20 to 30% too narrow, by our tests."], "structure": {"origin_choice": 2, "cell": {"a": 5.467, "c": 11.939}, "sites": [["Sr", "4a", 0, 0.25, 0.125], ["Te", "4b", 0, 0.25, 0.625], ["O", "16f", 0.1509, 0.0128, 0.7075]], "relaxed_in": "r²SCAN", "starting_structure": "a calculated one from the Open Quantum Materials Database"}, "values": {"r²SCAN_gap_without_the_coupling_eV": 3.14, "r²SCAN_gap_with_the_coupling_eV": 3.15, "valence_top_at": "Γ", "conduction_bottom_at": "Γ", "valence_spin_splitting_meV": 0, "valence_spin_splitting_coefficient_α_eV_Å": 0, "conduction_spin_splitting_meV": 0, "conduction_spin_splitting_coefficient_α_eV_Å": 0}, "ground_state": {"method": "r²SCAN", "program": "dft", "energy_above_hull_meV_per_atom": 48, "magnetic_order": "none"}, "notes_on_the_results": {"notes": ["Without the coupling, neither edge is a threefold level that lies clear of the other bands, so no split-off energy is given.", "The remaining notes are on the crystal's structure and ground state.", "The crystal lies 48 meV per atom above another structure of this formula, a measured one (COD 2020520) in space group Pbcn."]}, "run_times": {"this_property": ["r²SCAN+SOC single point with band energies (12 atoms, 75 k-points, with a search for the band edges over many further k-points): 11 s on 16 vCPUs (AMD EPYC)."]}}